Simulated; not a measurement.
{"formula": "LaOs4Sb12", "space_group": "Im-3", "property": "sound speeds, the Debye temperature, and rough estimates of the thermal conductivity", "method": {"name": "Christoffel's equation for sound, starting from the crystal as relaxed in rev-vdW-DF2", "program": "VASP 6.6.1", "run_in": "rev-vdW-DF2", "by_quantity": ["Debye temperature, longitudinal speed of sound, transverse speed of sound: rev-vdW-DF2, from the elastic constants"], "in_general": "The elastic constants, from strained cells in the ground state's own method, give the speeds and the Debye temperature. Cahill's model gives the conductivity of a glass, and Slack's formula a rough one for the crystal, with no scattering calculated and the anharmonicity guessed from Poisson's ratio. In our test on 51 measured crystals, with r²SCAN's elastic constants, Slack's was typically off by a factor of 2.6, either way. The ground state's own program gives the stresses. Our own scripts fit the elastic constants to them, and apply the published formulas."}, "values": {"longitudinal_sound_speed_of_a_polycrystal_in_km/s": 4.31, "shear_sound_speed_of_a_polycrystal_in_km/s": 2.4, "Debye_mean_of_the_sound_speeds_in_km/s": 2.65, "highest_sound_speed_in_any_direction_in_km/s": 4.7, "lowest_sound_speed_in_any_direction_in_km/s": 2.11, "acoustic_impedance_of_a_polycrystal_in_MRayl": 40.8, "Debye_temperature_from_the_elastic_constants_in_K": 272, "least_lattice_thermal_conductivity_at_300_K_by_Cahill's_model_in_W/(m_K)": 0.57, "lattice_thermal_conductivity_at_300_K_by_Slack's_formula_in_W/(m_K)": null}, "structure": {"cell": {"a": 9.389}, "sites": [["La", "2a", 0, 0, 0], ["Os", "8c", 0.25, 0.25, 0.25], ["Sb", "24g", 0, 0.1571, 0.3397]], "relaxed_in": "rev-vdW-DF2", "starting_structure": "a calculated one from the Materials Project"}, "notes_on_the_results": {"notes": ["Sound, from the elastic constants by VASP's rev-vdW-DF2: in a polycrystal 4.31 km/s lengthwise and 2.40 in shear, from a bulk modulus of 103 GPa, a shear modulus of 54.6 GPa and a density of 9.47 g/cm³. Its acoustic impedance is 40.8 MRayl.", "The three waves' speeds in km/s are 4.70, 2.11 and 2.11 along a. Over all directions they range from 2.11 to 4.70.", "Debye temperature: 272 K, from a mean speed of 2.65 km/s, which is over the single crystal's directions and weights the slowest waves most.", "Cahill's model gives 0.57 W/(m K) at 300 K for the conductivity that its lattice would have as a glass, which is roughly the least that it could have.", "In rev-vdW-DF2 it is a metal, whose electrons carry and scatter heat, so Slack's estimate is left out."]}, "run_times": {"this_calculation": ["The learned potential PET-OMat, finite-difference Hessian to precondition DFT's relaxation, 2 runs (17 atoms): 14 s each on 4 vCPUs (AMD EPYC).", "VASP, rev-vdW-DF2 relaxation in a fixed cell for the elastic constants, 2 runs (17 atoms, 7×7×7 k-mesh): 44 min (5 steps) and 58 min (4 steps) on 32 vCPUs.", "Together these used 55 vCPU-hours."]}}